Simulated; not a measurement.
{"property": "capture of carriers at a defect's level", "host": "Hf₀.₅Zr₀.₅O₂ in hafnia's polar orthorhombic form, with Hf and Zr in alternate (001) planes", "formula": "HfZrO4", "space_group": "Pc", "defect": "C on a site of O next to F on a site of O", "symbol": "C_O–F_O", "level": "(-2/-3)", "lies_on": "site 1 of O's 4 kinds (1 Hf and 2 Zr at a mean 2.11 Å in the crystal) and site 4 of O's 4 kinds (2 Hf and 2 Zr at a mean 2.19 Å in the crystal)", "series": ["Capture at the levels of C_O–F_O in Hf₀.₅Zr₀.₅O₂ in hafnia's polar orthorhombic form, with Hf and Zr in alternate (001) planes", "Capture at the (-2/-3) level of C_O in Hf₀.₅Zr₀.₅O₂ in hafnia's polar orthorhombic form, with Hf and Zr in alternate (001) planes, alone and with a neighbouring defect", "Capture at the (-2/-3) level of F_O in Hf₀.₅Zr₀.₅O₂ in hafnia's polar orthorhombic form, with Hf and Zr in alternate (001) planes, alone and with a neighbouring defect"], "method": "Every value is calculated by DFT, and not measured, in our plane-wave PAW DFT code. Each is under its method's name: the screened hybrid HSE06; DD-r²SCAN, which is r²SCAN with a share of 1/ε∞ = 0.205 of unscreened exact exchange; the middle-range hybrid HISS; or plain r²SCAN, whose gap is too narrow. The cell has 144 sites, on r²SCAN's lattice, with one mean-value k-point and smooth cutoffs centred on 510 eV (HSE06 and HISS) and 570 eV (DD-r²SCAN and r²SCAN). Each charge's start came from a search of many sites, shapes and spins in r²SCAN and HSE06, on an earlier build. HSE06 relaxed those starts. To find two states that a downhill path joins, one charge's structure is then given the other charge and relaxed. Each method relaxed both states at those spins, and followed each along the line through the minima, with closed shells kept unpolarised. Lower electronic states were searched for at both minima's structures, and not at the other points. The points take a looser SCF tolerance than the default, which moved a test's energy by under 0.2 meV. Where the carrier leaves its orbital on the defect, the difference of the two curves is extended as a straight line. Levels have Kumagai and Oba's correction (Phys. Rev. B 89, 195205), and count from that method's own band edges. The ions beyond the cell are added, as a second vibration that a point charge displaces, to the relaxation energies, Huang–Rhys factors, light, barriers and cross-sections. Cross-sections follow Alkauskas, Yan and Van de Walle (Phys. Rev. B 90, 075202), on each method's anharmonic curves. All take HSE06's electron–phonon coupling with the bands within 26 meV of the edge, uncorrected for the cell's charge, and a point charge's Sommerfeld factor at HSE06's harmonic mean mass. That analysis is by our own code. There is no spin–orbit coupling, dispersion term, vibrational entropy or narrowing of the gap by vibrations.", "lab_check": {"result": "This kind missed most of the marks that were set before it was compared with measurements. Only its levels passed. The figures are HSE06's, mostly for Si, Ge and GaN, and no gate oxide or silicon nitride was checked.", "levels": "Passed in HSE06 and DD-r²SCAN, and missed in the other two. 55 of 57 were found, and missed by 0.13 eV on average (10% of the gap), and by up to 0.67. DD-r²SCAN's missed by 0.13, HISS's by 0.18 and r²SCAN's by 0.28. Differences within a host missed by 0.14 eV, which is 90% of their mean size, though those over 0.2 eV had the right sign in 93% of pairs. The only three in oxides (Ga₂O₃ and ZnO) were all about 0.4 eV too shallow (34 to 71% of their depth). HSE06's gaps of GaN and AlN are 8% too narrow, and the other hybrids' 5 to 16% too wide. Oxides' gaps may be further off.", "relaxation_energies": "Missed. 20 were too large by 0.17 eV on average (53% of the measured mean), as an offset and not a factor, and the other hybrids' were larger still. In GaN about 0.07 eV of that comes from how the measured ones are defined. Changes within a host were good to 28%, and those over 0.1 eV had the right sign in 96% of pairs. Ten phonon energies were 37% too low, largely as they leave out the ions beyond the cell.", "light": "Missed. All 16 energies were too low, by 0.45 eV on average (17%; DD-r²SCAN's missed by 12% and HISS's by 11%) and by up to 1.3 in ZnO, though changes over 0.2 eV within a host all had the right sign. Ten widths in GaN were within 11% on average, but their order was unreliable.", "cross_sections": "Missed badly. 30 of 44 got a value. The 16 that release under three times their relaxation energy were off by a median factor of 10, and by up to 10⁵. The other 14 were off by a median factor of about 6,000, and by up to 10¹⁰ or more, nearly all too low, as were all 7 at attractive centres.", "barriers": "Missed. The cross-sections' own had a value for only 11, which missed by 0.02 eV on average, or as much as their size. Of the 16 classical barriers on the curves, 8 were under 0.1 eV, and the rest were 0.12 to 2.3 eV. So a high barrier or a small cross-section here doesn't show that the real capture is slow."}, "known_error": "A random sample, of 69 levels of 25 defects, was repeated in HSE06 in a cell about twice as large, at one k-point. In gaps over 2 eV the levels moved by 0.3% of the gap on average, the relaxation energies by 1.5% of their mean and the barriers by 5% of theirs. In narrower gaps those were 1.3%, 7% and 27%, the last mostly in a few cases. Cross-sections typically moved under twofold, but at worst by over 10⁵ (in Ge). By the later, fuller set of those repeats, about one in nine distances between the minima, and one in seven Huang–Rhys factors, moved by 10% or more. Searching 26 crossings in all coordinates changed their barriers by about 20% of their mean, and lowered 5 by over 0.1 eV. In a small cell, VASP's HSE06 repeated 172 sums of the two relaxation energies to 0.3% of their mean in the wider gaps, and to 0.5% in the narrower. In one more it ended in another electronic state, and was 55% higher. A barrier that rests on an extended curve is rough. Searching 61 defects again, with three times the random moves, found a lower state at 7 of their 183 stable charges (4%).", "definitions": "Q is the mass-weighted distance along the straight line from the higher charge's minimum (x = 0) to the lower's (x = 1). A charge's relaxation energy is its energy at the other's structure above its own minimum. Its phonon energy is from the cell's curvature along Q about that minimum, and its Huang–Rhys factor counts the phonons in its relaxation. A barrier on the curves is the least classical energy at which the two states meet, with the carrier at its band's edge. Tunnelling or a crossing off the line can make a real activation energy far lower, and a repulsive centre's field adds to it. Marcus's is (released − λ)²/4λ, for the mean relaxation energy λ, where the two are within twofold. A capture is inverted if it releases more than the final charge's relaxation energy. Light's energies are vertical ones, between the level and that band's edge. They're given where they lie in the gap and both charges keep the carrier on the defect, and don't show that it glows. A width is at half height, for a Gaussian. It takes one vibration along the line for all those in the cell, and so is narrower than they would give wherever soft and stiff ones both take part. A cross-section is for direct capture by many phonons alone, into one final structure, and is the coefficient over √(3kT/m), with the density-of-states mass. It leaves out capture through excited or hydrogen-like states, other vibrations, Auger capture and light, so a real one can be far larger. The carrier is taken to be in its band, though many oxides trap holes by themselves. A host's atom between the sites, with an empty site beside it, has sometimes just swung aside by about 1 Å, with its bonds whole. A small v is a vacancy.", "notes_with_values_in_HSE06_unless_they_name_another_method": ["In this host HSE06 traps a hole with no defect, about 0.35 eV from its band's edge. So a defect binds one only by as much as its level is deeper than that.", "Some of these results are doubtful; see the notes after them."], "band_gap_eV": {"HSE06": 5.62, "DD-r²SCAN": 6.33, "HISS": 6.49, "r²SCAN": 4.47}, "level_above_valence_band_eV": {"HSE06": 5.58, "DD-r²SCAN": 6.05, "HISS": 6.46, "r²SCAN": 4.77}, "distance_between_the_minima_u½Å": {"HSE06": 2.6, "DD-r²SCAN": 2.82, "HISS": 4.61, "r²SCAN": 2.8}, "longest_move_of_an_atom_Å": {"HSE06": 0.16, "DD-r²SCAN": 0.18, "HISS": 0.32, "r²SCAN": 0.19}, "part_of_each_relaxation_energy_from_ions_beyond_the_cell_eV": 0.29, "states": [{"charge": -2, "net_spin_μB": 1, "structure_in_HSE06": "One C lies on a 4-fold site of O, with 2 Zr at 2.09 to 2.15 Å, 2 Hf at 2.12 to 2.15 Å, 1 F at 2.60 Å and 3 O at 2.63 to 2.71 Å. One F lies on a 3-fold site of O, with 2 Zr at 2.13 to 2.37 Å, 1 Hf at 2.27 Å, 1 C at 2.60 Å and 3 O at 2.65 to 2.72 Å. Those two atoms are 2.60 Å apart.", "relaxation_energy_eV": {"HSE06": 0.94, "DD-r²SCAN": 0.98, "HISS": 1.13, "r²SCAN": 0.8}, "phonon_energy_meV": {"HSE06": 26, "DD-r²SCAN": 24, "HISS": 26, "r²SCAN": 15}, "Huang_Rhys_factor": {"HSE06": 29.0, "DD-r²SCAN": 32.0, "HISS": 36.0, "r²SCAN": 38.0}}, {"charge": -3, "net_spin_μB": 0, "structure_in_HSE06": "One C lies on a 4-fold site of O, with 2 Zr at 2.08 to 2.15 Å, 2 Hf at 2.13 to 2.15 Å, 1 F at 2.63 Å and 3 O at 2.63 to 2.70 Å. One F lies on a 3-fold site of O, with 2 Zr at 2.18 to 2.39 Å, 1 Hf at 2.28 Å, 3 O at 2.58 to 2.74 Å and 1 C at 2.63 Å. Those two atoms are 2.63 Å apart.", "relaxation_is_a_rough_one_from_an_extended_curve_in": "HSE06, DD-r²SCAN, HISS and r²SCAN", "relaxation_energy_eV": {"HSE06": 0.78, "DD-r²SCAN": 0.89, "HISS": 1.57, "r²SCAN": 0.62}, "phonon_energy_meV": {"HSE06": 29, "DD-r²SCAN": 30, "HISS": 30, "r²SCAN": 25}, "Huang_Rhys_factor": {"HSE06": 21.0, "DD-r²SCAN": 24.0, "HISS": 46.0, "r²SCAN": 17.0}}], "electron_capture": {"reaction": "C_O–F_O(-2) + e⁻ → C_O–F_O(-3)", "centre": "repulsive", "energy_released_eV": {"HSE06": 0.04, "DD-r²SCAN": 0.28, "HISS": 0.04, "r²SCAN": -0.31}, "Marcus's_barrier_eV": {"HSE06": 0.2, "DD-r²SCAN": 0.12, "HISS": 0.32, "r²SCAN": 0.36}, "absorbed_light_that_frees_the_carrier_eV": {"HSE06": 0.97, "DD-r²SCAN": 1.26, "HISS": 1.16, "r²SCAN": 0.5}, "direct_multiphonon_cross_section_at_300_K_cm²": {"HSE06": 2.4e-21, "DD-r²SCAN": 1e-19, "HISS": 3.1e-23, "r²SCAN": "under 1e-24"}, "its_range_among_the_hybrids_in_decades": 3.5, "in_HSE06": {"coupling_eV_per_u½Å": 0.033, "coupling_taken_at": "C_O–F_O(-3)", "Sommerfeld_factor_at_300_K": 0.0004, "coefficient_at_300_K_cm³_per_s": 2.1e-14, "cross_section_cm²": {"150 K": 2.3e-24, "450 K": 5.1e-20}, "its_activation_energy_near_300_K_eV": 0.22}}, "hole_capture": {"reaction": "C_O–F_O(-3) + h⁺ → C_O–F_O(-2)", "centre": "attractive", "energy_released_eV": {"HSE06": 5.58, "DD-r²SCAN": 6.05, "HISS": 6.46, "r²SCAN": 4.77}, "barrier_on_the_curves_eV": {"HSE06": "over 2.5", "DD-r²SCAN": "over 2.5", "HISS": "over 2.5", "r²SCAN": "over 2.5"}, "Marcus's_barrier_eV": {"HSE06": "over 2.5", "DD-r²SCAN": "over 2.5", "HISS": "over 2.5", "r²SCAN": "over 2.5"}, "emitted_light_eV": {"HSE06": 4.64, "DD-r²SCAN": 5.07, "HISS": 5.33, "r²SCAN": 3.97}, "its_width_at_0_K_eV": {"HSE06": 0.5, "DD-r²SCAN": 0.5, "HISS": 0.48, "r²SCAN": 0.47}, "doubts_on_the_cross_section": "In HSE06 the capture releases over three times its relaxation energy, where one vibration gives far too little, and other routes usually take over. An attractive centre often captures much faster through its hydrogen-like states.", "direct_multiphonon_cross_section_at_300_K_cm²": {"HSE06": "under 1e-24", "DD-r²SCAN": "under 1e-24", "HISS": "under 1e-24", "r²SCAN": "under 1e-24"}, "in_HSE06": {"coupling_eV_per_u½Å": 0.0076, "coupling_taken_at": "C_O–F_O(-3)", "Sommerfeld_factor_at_300_K": 27.0}}, "agreement_between_methods": {"the_level_lies": {"in the gap's upper half": "HSE06, DD-r²SCAN and HISS", "outside the gap": "r²SCAN"}, "the_lower_barrier_on_the_curves_is": {"the electron's": "HSE06, DD-r²SCAN, HISS and r²SCAN"}, "the_electron's_capture_is": {"not inverted": "HSE06, DD-r²SCAN, HISS and r²SCAN"}, "the_hole's_capture_is": {"inverted": "HSE06, DD-r²SCAN, HISS and r²SCAN"}, "range_of_λ_among_the_hybrids_as_percent_of_its_mean": 46}, "atoms_in_HSE06": {"orbital_that_takes_the_carrier": "By Löwdin's projections at x = 0.5 and one k-point, which can make like atoms differ, it has 35% on Zr2 (mostly d), 20% on Zr4 (mostly d) and 16% on Hf3 (mostly d), and 8% on the half of the atoms that is furthest from the defect.", "bonds_and_near_distances_that_change_most_Å_from_-2_to_-3": ["Zr2–O6 2.432 → 2.602", "O8–Hf4 2.133 → 2.042", "Hf3–O11 2.144 → 2.232", "O9–Zr4 2.071 → 2.147", "Zr4–O10 2.169 → 2.231", "Zr4–O7 2.176 → 2.231"], "columns": "atom | place at x = 0, in Å from the defect's middle | move to x = 1, in Å | moments at x = 0 and 1, in μB | Bader charges likewise", "about_those_places": "The cell is periodic, and some of these atoms lie nearer to each other, or to the defect's middle, by their images in the next cell than by these places."}, "curves_in_HSE06": {"columns": "x | Q in u½Å | the cell's energy in eV above its own minimum, of C_O–F_O(-2) | of C_O–F_O(-3). Brackets mark a point that the curve leaves out, as one charge's electrons are changing their state there or before it, and a dash one that wasn't obtained.", "points": ["-2.26 | -5.87 | 2.617 | –", "-1.91 | -4.98 | 1.729 | –", "-1.12 | -2.90 | 0.517 | (0.869)", "-0.49 | -1.27 | 0.119 | (0.620)", "0.00 | 0.00 | 0.000 | (0.452)", "0.25 | 0.65 | 0.036 | 0.301", "0.50 | 1.30 | 0.150 | 0.150", "0.75 | 1.95 | 0.352 | 0.041", "1.00 | 2.60 | 0.653 | 0.000", "1.47 | 3.83 | 1.516 | 0.170", "1.88 | 4.88 | 2.579 | 0.621", "2.29 | 5.95 | 3.998 | 1.415", "2.71 | 7.05 | 5.813 | 2.613"]}, "repeats": {"HSE06_in_96_sites_at_one_k_point": {"level_above_valence_band_eV": 5.58, "distance_u½Å": 2.55, "relaxation_energies_eV": [0.94, 0.78], "barriers_eV": {"electron": 0.2, "hole": "over 2.5"}, "sum_of_that_cell's_own_two_relaxation_energies_at_those_structures_eV": {"HSE06 in our DFT code": 1.06, "HSE06 in VASP 6.6.1, at 600 eV": 1.054}}}, "host_crystal": {"primitive_cell_Å": ["0.0000 5.0511 0.0000", "-0.0077 0.0000 5.0781", "5.2654 0.0000 -0.0080"], "supercell_matrix": [[-2, 1, -1], [1, -2, -1], [-1, -2, 1]], "nearest_image_Å": 12.5, "means_over_directions_in_r²SCAN": {"optical_permittivity": 4.88, "static_permittivity": 23.6, "mean_longitudinal_optical_phonon_meV": 83}, "masses_of_one_band_and_valley_in_HSE06": {"electron": {"density_of_states": 1.8, "harmonic_mean": 1.8}, "hole": {"density_of_states": 2.5, "harmonic_mean": 1.7}}}, "notes_on_the_results": {"notes_with_values_in_HSE06_unless_they_name_another_method": ["This C_O–F_O(-3) lies 0.05 eV above the lowest that was found at that charge, which lies on site 2 of O's 4 kinds (2 Hf and 1 Zr at a mean 2.11 Å in the crystal) and site 4 of O's 4 kinds (2 Hf and 2 Zr at a mean 2.19 Å in the crystal). The level between the two charges' lowest states, which needs a change of site, is at 5.54 eV from the valence band's edge.", "When the lowest C_O–F_O(-3) was given a hole, it relaxed to a state 0.34 eV above the lowest C_O–F_O(-2), which lies on site 1 of O's 4 kinds (1 Hf and 2 Zr at a mean 2.11 Å in the crystal) and site 4 of O's 4 kinds (2 Hf and 2 Zr at a mean 2.19 Å in the crystal).", "In HISS the carrier changes its orbital on the defect between the minima. The curves keep to one orbital, so barriers beyond that change are less sure.", "In r²SCAN the level lies outside the gap, so one of the two charges would give up its carrier to a band.", "With no defect, this host traps electrons in HSE06, and this level is little deeper than that, if at all. "]}, "run_times": ["HSE06 relaxation and search for lower electronic states in our DFT code, 4 runs (144 atoms): 38 to 51 s each on one H100.", "HSE06 in our DFT code: both charges' relaxations, the points of both curves, and the searches for lower electronic states, 2 runs (96 to 144 atoms): 153 to 253 s each on one H100.", "HSE06 relaxation of the perfect supercell, and band edges in the primitive cell, in our DFT code, 2 runs (96 to 144 atoms): 12 to 24 s each on one H200.", "HSE06 electron–phonon couplings with the band edges in our DFT code (144 atoms): 64 s on one H100.", "DD-r²SCAN in our DFT code: both charges' relaxations, the points of both curves, and the searches for lower electronic states (144 atoms): 378 s on one H100.", "DD-r²SCAN relaxation of the perfect supercell, and band edges in the primitive cell, in our DFT code (144 atoms): 31 s on one H200.", "HISS in our DFT code: both charges' relaxations, the points of both curves, and the searches for lower electronic states (144 atoms): 454 s on one H100.", "HISS relaxation of the perfect supercell, and band edges in the primitive cell, in our DFT code (144 atoms): 34 s on one H200.", "r²SCAN in our DFT code: both charges' relaxations, the points of both curves, and the searches for lower electronic states (144 atoms): 1,879 s on 32 vCPUs (AMD EPYC 9755).", "r²SCAN relaxation of the perfect supercell, and band edges in the primitive cell, in our DFT code (144 atoms): 30 s on 32 vCPUs (AMD EPYC)."]}